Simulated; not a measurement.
{"formula": "ZnIn2Te4", "space_group": "I-42m", "property": "relaxed structure and formation energy", "method": {"name": "r²SCAN+rVV10", "program": "dft", "known_error": "On compounds with a large volume per atom in our tests, it missed measured formation enthalpies by 0.06 eV per atom and volumes by 1.7% on average. Its competing phases and elements may have used any of our builds. Put on one zero, their energies agreed within 0.13 meV per atom in nine of ten, but about one magnetic run in fifty ended in another state."}, "notes": ["A learned potential took the relaxation's first steps, and DFT finished it. No distortion of lower symmetry was looked for, except any that an order of spins or orbitals brings, so the crystal may be unstable against one.", "The values with spin–orbit coupling rest on a further run, with no atom moved. All the others leave it out.", "The hull is built from a list of measured and predicted phases of these elements, in the same method. Most of those were relaxed by a learned potential and then loosely by DFT, which in a few left the potential's cell as it was.", "The formation energy is relative to hcp Zn, fcc In and trigonal Te.", "Without spin–orbit coupling, a narrow gap in r²SCAN+rVV10 of a compound of Sb, Te, Hg or Tl can be too wide as well as too narrow.", "With spin–orbit coupling a gap in r²SCAN+rVV10 is usually too narrow, so it needn't be nearer the real one than the gap without."], "structure": {"cell": {"a": 6.195, "c": 12.246}, "sites": [["Zn", "2a", 0, 0, 0], ["In", "4d", 0, 0.5, 0.25], ["Te", "8i", 0.2363, 0.2363, 0.3927]], "relaxed_in": "r²SCAN+rVV10", "before_relaxation": {"source": "a calculated one from the Alexandria database", "space_group": "I-42m", "cell": {"a": 6.289, "c": 12.457}, "sites": [["Zn", "2a", 0, 0, 0], ["In", "4d", 0, 0.5, 0.25], ["Te", "8i", 0.2368, 0.2368, 0.3924]]}}, "values": {"formation_energy_eV_per_atom": -0.47, "energy_above_hull_meV_per_atom": 0, "cohesive_energy_eV_per_atom": 2.9, "band_gap_eV": 1.1, "gap_is_direct": true, "least_direct_gap_eV": 1.1, "density_g_per_cm3": 5.69, "volume_Å3_per_atom": 33.57, "magnetic_order": "none", "formation_energy_with_spin_orbit_eV_per_atom": -0.464, "band_gap_with_spin_orbit_eV": 0.84, "least_direct_gap_with_spin_orbit_eV": 0.84, "dimensions_of_bonding": 3, "is_polar": false, "nearest_neighbours_Å": {"Zn–Te": 2.66, "In–Te": 2.8}, "neighbours": {"Zn": "4 Te at 2.66 Å [ZnTe₄ tetrahedron, angles 104 to 121°]", "In": "4 Te at 2.80 Å [InTe₄ tetrahedron, angles 103 to 113°]", "Te": "1 Zn at 2.66 Å and 2 In at 2.80 Å"}, "lowest_mixture_of_other_formulas": [{"formula": "ZnIn6Te10", "space_group": "C2", "share_of_atoms": 0.809, "formation_energy_eV_per_atom": -0.437, "structure_is_by_analogy": true}, {"formula": "ZnTe", "space_group": "F-43m", "share_of_atoms": 0.191, "formation_energy_eV_per_atom": -0.534, "structure_is_from": "the Materials Project"}], "energy_above_that_mixture_meV_per_atom": -14}, "measured": ["Measured on ZnIn2Te4 (phase not stated): band gap 1.41 eV (85 K, indirect, unpolarized reflection).", "Measured on ZnIn2Te4 (I-4): band gap 1.4 eV (indirect, photoconductivity).", "Measured on ZnIn2Te4 (β, chalcopyrite type): band gap 1.4 eV.", "Measured on ZnIn2Te4 (defect chalcopyrite, I-4): density 5.83 g/cm³.", "Measured on ZnIn2Te4 (β, chalcopyrite type): density 5.82 g/cm³.", "Measured on ZnIn2Te4 (phase not stated): smallest direct gap 1.87 eV (300 K, unpolarized, reflection).", "Measured on ZnIn2Te4 (phase not stated): smallest direct gap 1.9 eV (85 K, unpolarized, reflection).", "Measured on ZnIn2Te4 (I-4): smallest direct gap 1.87 eV (reflectivity)."], "notes_on_the_results": {"notes": ["Through its 4 Te, Zn shares corners with 8 In. Through its 4 Te, In shares corners with 4 Zn and 4 In (In–Te–In 103°).", "Another structure of this formula, one from the Materials Project in space group I-4, lies 3 meV per atom below the crystal, which counts as a tie, and has nearly the same volume.", "No moments survive from a start with parallel spins.", "The band gap is direct, at Γ."]}, "run_times": {"relaxation_and_ground_state": ["The learned potential PET-MAD, first guess at the structure, which DFT may not use (7 atoms): 18 s on 4 vCPUs (AMD EPYC).", "r²SCAN+rVV10 single point, 3 runs (7 atoms): from 10 s (200 k-points) to 15 s (36 k-points, spin-polarised) on 4 vCPUs (AMD EPYC), summing to 35 s.", "r²SCAN+rVV10 relaxation (7 atoms, 36 k-points, 6 steps): 13 s on 4 vCPUs (AMD EPYC).", "r²SCAN+rVV10 single point with band energies, 2 runs (7 atoms, 36 k-points): 13 s (bands at 12 k-points) and 16 s (bands at 49 k-points) on 4 vCPUs (AMD EPYC).", "r²SCAN+rVV10+SOC single point with band energies (7 atoms, 32 k-points, bands at 8 k-points): 29 s on 4 vCPUs (AMD EPYC).", "r²SCAN+rVV10+SOC single point with band energies (7 atoms, 32 k-points, with a search for the band edges over many further k-points): 15 s on 16 vCPUs (AMD EPYC).", "Together these used 12 vCPU-minutes."]}}